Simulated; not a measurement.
{"step": "SiBr3CH3* → SiBr3* + CH3*", "face": "hexagonal MoSi₂(10-11)", "about": "Part of a network of reactions for the thermal atomic layer deposition of MoSi2 on itself. The slab was cut from the crystal at rev-vdW-DF2's lattice (a = 4.612, c = 6.600 Å), and is 6.8 Å thick, with its lowest 45% of atoms held and Si outermost. In rev-vdW-DF2 it had the lowest surface energy, by only 0.7%, of 24 endings of 6 low-index faces that aren't polar, each in its smallest cell, at chemical potentials midway between those of the film's equilibria with its two neighbouring solids. In rev-vdW-DF2's tests of this slab with Cl, CO and an adatom, a finer k-mesh than the energies' moved an energy of adsorption by up to 0.02 eV (1.5%), a wider cell (where the site was the same) by 0.02 eV (1.3%), and more held layers by 0.03 eV (2.0%), where the percentages are of those energies' mean size. The solid MoSi2 of a cycle's reactions is the usual form, against which this one's static energy is +0.028 eV an atom in rev-vdW-DF2. The film is taken to be this form of the crystal, though it may grow in another, or be amorphous.", "method": "Plane-wave PAW DFT in our DFT code. rev-vdW-DF2 made the structures and vibrations, from starts that learned potentials proposed, and r²SCAN+rVV10, optB88-vdW and RPBE are single points on those structures. optB88-vdW is close kin to rev-vdW-DF2, so their agreement shows little, and RPBE has no dispersion, so it binds large fragments too weakly. A star marks what is adsorbed. Each fragment is alone in its cell on a clean face, where a film that grows is crowded and rough. Energies are electronic, with no zero-point energy unless they say so. The slab is Mo18Si42, with its lowest 27 atoms held, in a cell of 1.07 nm² by 25 Å, with a dipole correction. Its k-mesh is 2×2 shifted for structures and 3×3 for energies, which are extrapolated from a Gaussian smearing of 0.2 eV. Each energy had a search for lower electronic states. rev-vdW-DF2's also tested for a magnet, and the other methods have spin only where it found one. Wavenumbers are with the slab held still, so by the reduced mass the stretch of a bond to one of its atoms is too low, by up to about half where that atom is much the lighter. Reactants and products are each at their lowest found, and apart, from runs that aren't among those timed here. For a metal complex that any cycle doses, a whole silane, H2, O2, O3 and N2O, that is only among the forms in which it lands from the gas. Free molecules and solids were relaxed in rev-vdW-DF2 too, in cells and meshes of their own, and each method has one cutoff for them and the slab. Atoms count as bonded within 1.22 times the sum of their covalent radii plus 0.1 Å, and hollows of different stacking aren't told apart.", "search": "The learned potential PET-MAD began 18 scans and 40 guesses with the bonds half made, and refined the lowest, which it also tried at 24 other places. Another learned potential climbed from 32 copies of the lowest tops. DFT tried 3 of the lowest paths, and a lower one may exist. Moves between sites and conformers are taken to be faster than the step. One calculator jumped between all these structures, which is the likely cause of any warning on its trajectory's energy.", "known_errors": ["Against 15 barriers of small molecules on Ru, Rh, Ir and NiAl, derived from measurements (three are those of functionals that match molecular beams, one of them RPBE), the mean absolute error was 0.41 eV (46% of the mean size) in rev-vdW-DF2, 0.50 (55%) in r²SCAN+rVV10, 0.35 (39%) in optB88-vdW and 0.16 (18%) in RPBE. On average rev-vdW-DF2 put the 7 from the gas 0.56 eV (77%) too low, the 5 splittings on the surface 0.29 eV (31%) too low and the 3 recombinations 0.28 eV (22%) too high. In rev-vdW-DF2, 29 differences between them of over 0.2 eV (0.87 on average) were 58% off, and 86% had the right sign. So rev-vdW-DF2 missed our pass mark (0.2 eV and 25%, with differences under 50% off and 85% right in sign). RPBE met it. Trends between faces are barely tested. No measured case had a halogen, a precursor or a large ligand, or was on Mo or a silicide.", "A random 162 steps were searched again on PET-MAD alone, about three times as hard and from another seed. In rev-vdW-DF2 its top was over 0.1 eV lower (about 14% of a typical barrier) in 24, and that much higher in 11. Only 10 of the lower ones were converged saddles that lead to the products, and those were at most 0.5 eV lower.", "As a test of the program alone, VASP made r²SCAN+rVV10 single points on the same structures for 1099 steps of smaller fragments without spin. Its barriers differed from our DFT code's by a mean 0.004 eV (0.6% of their mean size), and by at most 0.03."], "outcome": "The top is a saddle that was converged on DFT's forces, with a negative curvature along its mode. DFT relaxations from its two sides gave the structures before and after it. Those could stop at 0.05 eV/Å, so either may be a shelf and no true minimum.", "top_above_the_reactants_eV": {"rev-vdW-DF2": 1.8, "r²SCAN+rVV10": 1.93, "optB88-vdW": 1.82, "RPBE": 1.77, "range": "0.16 eV, 9% of their mean size (0.13 eV without RPBE)"}, "top_above_the_free_molecule_eV": {"rev-vdW-DF2": 1.25, "r²SCAN+rVV10": 1.36, "optB88-vdW": 1.15, "RPBE": 2.0, "range": "0.85 eV, 59% of their mean size (0.21 eV without RPBE)", "signs": "agree"}, "reaction_energy_eV": {"rev-vdW-DF2": -0.4, "r²SCAN+rVV10": -0.52, "optB88-vdW": -0.32, "RPBE": 0.18, "range": "0.70 eV, 197% of their mean size (0.20 eV without RPBE)", "signs": "differ, but only by RPBE's"}, "rates": {"about": "By transition-state theory, at kT/h over the highest in free energy of the top and the two sides, with no tunnelling, diffusion or count of equivalent paths. Where two fragments meet, a constant is per site, and is to be multiplied by both coverages. The adsorbate's atoms vibrate harmonically on a rigid slab, with imaginary modes and those under 50 cm⁻¹ raised to that, which understates the entropy of what is loosely bound.", "°C": [200, 300, 400], "forward": {"rev-vdW-DF2_zero_point_change_to_the_top_eV": -0.05, "rev-vdW-DF2_prefactor_over_the_top_at_300_°C_per_s": "5.1e+12", "log10_rate_constant_per_s": {"rev-vdW-DF2": [-6.0, -2.7, -0.4], "r²SCAN+rVV10": [-7.3, -3.8, -1.3], "optB88-vdW": [-6.2, -2.9, -0.5], "RPBE": [-5.7, -2.4, -0.1], "range": [1.6, 1.4, 1.2], "range_without_RPBE": [1.3, 1.1, 0.9]}}, "backward": {"rev-vdW-DF2_zero_point_change_to_the_top_eV": -0.02, "rev-vdW-DF2_prefactor_over_the_top_at_300_°C_per_s": "7.8e+12", "log10_rate_constant_per_s": {"rev-vdW-DF2": [-10.3, -6.2, -3.4], "r²SCAN+rVV10": [-12.9, -8.4, -5.2], "optB88-vdW": [-9.7, -5.7, -2.9], "RPBE": [-3.8, -0.8, 1.2], "range": [9.1, 7.6, 6.4], "range_without_RPBE": [3.2, 2.7, 2.3]}}, "from_the_gas": {"about": "Of an ideal gas that is trapped at every collision, and then either leaves or takes this step, on 15 sites a nm².", "collisions_per_site_and_s_at_10_Pa": [4800.0, 4400.0, 4000.0], "log10_chance_per_collision": {"rev-vdW-DF2": [-17.6, -15.1, -13.4], "r²SCAN+rVV10": [-18.8, -16.2, -14.2], "optB88-vdW": [-16.6, -14.3, -12.6], "RPBE": [-25.7, -21.8, -19.0], "range": [9.1, 7.5, 6.4], "range_without_RPBE": [2.2, 1.9, 1.6]}}}, "in_rev-vdW-DF2": {"apart": {"SiBr3CH3*": "no bond to the slab", "SiBr3*": "Si to 1 Si; Br to 1 Mo and 1 Si", "CH3*": "C to 1 Si"}, "along_the_path": {"before": {"eV_against_the_top_on_the_structures_mesh": -1.71, "parting_C1–Si5_Å": 1.85, "bonded": "no bond to the slab"}, "top": {"eV_against_the_top_on_the_structures_mesh": 0.0, "parting_C1–Si5_Å": 2.65, "bonded": "C to 1 Si"}, "after": {"eV_against_the_top_on_the_structures_mesh": -2.04, "parting_C1–Si5_Å": 4.26, "bonded": "C to 1 Si; Si to 1 Si"}}, "at_the_top": {"bonds_to_the_slab_Å": {"C1–Si(s)": [2.04]}, "own_bonds_Å": {"C1–H2": 1.1, "C1–H3": 1.1, "C1–H4": 1.1, "Si5–Br6": 2.25, "Si5–Br7": 2.25, "Si5–Br8": 2.26}, "bader_charge_e": -0.43, "bader_charges_e": {"C1": -0.59, "H2": 0.04, "H3": 0.04, "H4": 0.05, "Si5": 1.8, "Br6": -0.59, "Br7": -0.6, "Br8": -0.6}, "work_function_eV": {"clean": 5.07, "with_it": 5.09}, "moment_of_the_cell_μB": 0.48, "largest_move_of_a_slab_atom_Å": 0.15, "wavenumbers_cm-1": "112i 7 10 14 27 37 74 90 92 149 172 215 263 297 415 426 839 908 942 1328 1361 2903 3040 3065", "structure_Å": "C1 0.00 0.00 1.47; H2 0.03 1.10 1.42; H3 0.97 -0.50 1.58; H4 -0.79 -0.40 2.11; Si5 1.16 0.87 3.69; Br6 -0.14 1.00 5.51; Br7 2.90 -0.50 4.08; Br8 1.93 2.93 3.17; Si(s) -0.53 -0.46 -0.45"}}, "notes": ["SiBr3CH3* is taken as it lands from the gas, with no full bond from its Si to the slab. A form with one may be much lower, and may be the one in which it lands on another face.", "In RPBE the reactant lies above the free molecule at this structure, so that method's rates here mean little."], "doubts": ["Some of these results are doubtful; see the notes after them."], "notes_on_the_results": {"doubts": ["SiBr3* moves an atom of the slab by 1.1 Å, so it doesn't simply lie on the face as that was cut."]}, "run_times": ["a search for a fragment's poses with the learned potential PET-MAD (68 atoms): 447 s on 16 vCPUs (AMD EPYC).", "a search for a step's saddles with the learned potential PET-MAD (68 atoms): 1,207 s on 16 vCPUs (AMD EPYC).", "rev-vdW-DF2 search for a saddle and its ends in our DFT code, with the learned potential PET-MAD choosing the steps, 2 runs (68 atoms): 684 to 2,964 s each on 16 vCPUs (AMD EPYC, Intel Xeon).", "rev-vdW-DF2 relaxation of a slab in our DFT code (60 atoms): 35 s on 16 vCPUs (Intel Xeon).", "rev-vdW-DF2 single point on a slab in our DFT code, with a search for lower electronic states, 3 runs (60 to 68 atoms): 21 to 479 s each on 16 vCPUs (AMD EPYC, Intel Xeon).", "r²SCAN+rVV10 single point on a slab in our DFT code, with a search for lower electronic states, 2 runs (60 to 68 atoms): 94 to 297 s each on 16 vCPUs (Intel Xeon).", "optB88-vdW single point on a slab in our DFT code, with a search for lower electronic states, 2 runs (60 to 68 atoms): 38 to 501 s each on 16 vCPUs (Intel Xeon).", "RPBE single point on a slab in our DFT code, with a search for lower electronic states, 2 runs (60 to 68 atoms): 33 to 123 s each on 16 vCPUs (AMD EPYC, Intel Xeon).", "searches for saddles and their ends with a learned potential, and not DFT (68 atoms): 31 s on one shared H100.", "rev-vdW-DF2 force constants of an adsorbate by finite differences in our DFT code, 2 runs (68 atoms): 326 to 393 s each on 16 vCPUs (Intel Xeon)."]}